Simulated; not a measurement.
{"material": "TiCr₂ on AlGaN₂(0001)", "family": "contacts to nitride semiconductors", "design": {"semiconductor": "AlGaN2", "face": "(0001)", "contact": "TiCr2"}, "name": "TiCr₂ on AlGaN₂(0001)", "semiconductor": "AlGaN2", "semiconductor_face": "(0001)", "contact": "TiCr2", "contact_structure": "relaxed from COD 1525361", "contact_space_group": "P6_3/mmc", "spin": "none, so any magnetic order is left out", "terminating_element": null, "segregated_element": null, "method": "Periodic cells of alternating semiconductor and contact, each with two interfaces and its own orientation of the contact, which takes the strain. The learned potential PET-MAD chose each cell's endings and arrangement. Our DFT code then relaxed all but the semiconductor's middle in r²SCAN (PAW, 480 eV). A barrier joins r²SCAN's Fermi level to the bulk's HSE06 band edges through the electrostatic potential in that middle, with spin–orbit coupling in the valence edge. It is the named face's, and the interface energy is the mean of that face's and the opposite one's. The interface energy is against the bulk semiconductor and the strained contact, whose strain energy is the learned potential's, at the chemical potentials given, which are in the middle of any range that is left free, and against the pure element for any added atoms. That with no reservoir has each cell at the potentials that favour it least, of those that the two crystals allow with the difference between the two mixed elements held as given. A relaxation has settled once its forces are under 0.12 eV/Å and the next step promises under 0.03 eV, or once they are under 0.35 eV/Å and two steps have gained under 0.03 eV.", "check_against_measurements": {"summary": "This method failed its comparison with measurements on such contacts. Against published electron barriers of 13 contacts on GaN and AlN, it was 1.16 eV off (root mean square), though studies of n-type and p-type layers differ by more than that among themselves. Within one study, the difference between two contacts was 1.00 eV off, which is worse than the 0.42 eV of predicting none. AlGaN₂, BN, most compounds and interface energies are unchecked. That comparison came before the search was made to favour stoichiometric faces, and a rerun of most of its cases was still worse than predicting none. The calculated gaps of GaN and AlN are 3.15 and 5.61 eV, against a measured 3.43 (Liu et al., MRS Proceedings) and 6.02 (Physical Review B 82, 075208, 2010). So these values are this method's, and aren't known to be a real contact's.", "properties": {}}, "notes": ["across this face the ordered alloy is a stack of pure planes, and each face is tried with only three of its four endings, so which parent compound's layer the contact meets, and a surplus of up to a plane, needn't be a preference", "on this polar face the barrier is rough, as the potential's slope in the semiconductor's middle is followed in a straight line to the face", "every interface is clean and at 0 K; the search lets the outer 3 to 4 Å of each crystal mix, which for a reactive metal can take up most or all of the contact, as that may be only 11 Å thick", "the search is short and can miss the lowest arrangement, and the barriers have no image lowering or band bending", "the k-mesh is shifted to leave out the zone's centre, so states at a band's very edge aren't sampled; a negative barrier means that the Fermi level lies in the band, and its size is rough", "VASP supplied the band edges' small steps from the k-mesh to the true extrema, and the spin–orbit shift", "the two mixed elements' chemical potentials differ as the energies of formation of AlN and GaN do, or as nearly as the contact allows", "in choosing the cells, any more or less N than a stoichiometric face has was priced at whichever end of the semiconductor's range of chemical potentials favours it least", "AlGaN₂ is an ordered crystal, which stands for the alloy with equal parts", "the search could add or remove outer atoms, so the element that meets the contact needn't be the one that usually ends this face"], "caution": "Some of these results are doubtful; see the notes after them.", "electron_barrier_eV": 1.08, "hole_barrier_eV": 3.1, "hse06_band_gap_eV": 4.18, "interface_energy_J_per_m2": -0.5, "interface_energy_with_no_reservoir_J_per_m2": 0.3, "values_are": "means over the cells", "cells_without_a_result": 0, "barrier_standard_error_eV": 0.27, "barrier_standard_error_is": "from the 0.27 eV by which such a contact's cells usually scatter", "chemical_potentials_against_the_elements_eV": {"Al": -2.6, "Ga": -0.65, "N": -0.65, "Ti": -0.12, "Cr": -0.06}, "cells": [{"contact_face": "(0001)", "contact_strains_percent": [-1.0, -1.0], "area_angstrom2": 60.0, "formula": "Al28Cr38Ga27N63Ti26", "electron_barrier_eV": 1.08, "hole_barrier_eV": 3.1, "interface_energy_J_per_m2": -0.5, "rough_electron_barrier_at_the_opposite_face_eV": 1.71, "k_mesh": [4, 4, 1], "largest_force_eV_per_angstrom": 0.03, "relaxation_settled": true, "thickest_mixed_layer_angstrom": 2.9, "contact_atoms": 64, "contact_atoms_over_3.6_angstrom_from_the_semiconductors": 25, "structure_from_the_learned_potential": {"lattice_angstrom": [[-1.573, 8.172, 0.0], [-6.291, -5.448, 0.0], [-0.851, 1.326, 35.336]], "species": ["Cr", "Cr", "Cr", "Cr", "Cr", "Cr", "Cr", "Cr", "Cr", "Ti", "Ti", "N", "Ti", "N", "N", "Cr", "Ti", "Cr", "Cr", "Ti", "Ti", "N", "N", "N", "N", "Ga", "Ga", "Ti", "Ga", "Ga", "Ga", "Ga", "N", "N", "N", "N", "N", "N", "N", "Al", "Al", "Al", "Al", "Al", "Al", "Al", "N", "N", "N", "N", "N", "N", "N", "Ga", "Ga", "Ga", "Ga", "Ga", "Ga", "Ga", "N", "N", "N", "N", "N", "N", "N", "Al", "Al", "Al", "Al", "Al", "Al", "Al", "N", "N", "N", "N", "N", "N", "N", "Ga", "Ga", "Ga", "Ga", "Ga", "Ga", "Ga", "N", "N", "N", "N", "N", "N", "N", "Al", "Al", "Al", "Al", "Al", "Al", "Al", "N", "N", "N", "N", "N", "N", "N", "Ga", "Ga", "Ga", "Ga", "Ga", "Ga", "Ga", "Al", "N", "N", "N", "N", "N", "Al", "Al", "Al", "N", "N", "Al", "Al", "Al", "N", "N", "Ti", "N", "N", "N", "Ti", "N", "Ti", "Ti", "Cr", "Cr", "N", "Ti", "Ti", "Ti", "Cr", "Cr", "Cr", "Cr", "Cr", "Cr", "Cr", "Cr", "Cr", "Ti", "Ti", "Ti", "Cr", "Cr", "Cr", "Ti", "Ti", "Ti", "Cr", "Cr", "Cr", "Cr", "Cr", "Cr", "Cr", "Cr", "Cr", "Ti", "Ti", "Ti", "Cr", "Cr", "Cr", "Ti", "Ti", "Ti"], "cartesian_positions_angstrom": [[-2.32, -0.096, -14.508], [-5.392, 3.411, -14.502], [-2.287, 6.384, -14.425], [-3.863, 1.574, -14.384], [-6.083, -5.006, -14.403], [-2.99, 3.922, -14.433], [-4.801, -0.603, -14.401], [-5.497, -2.841, -14.384], [-7.158, -0.924, -14.307], [-3.078, -2.662, -13.392], [-1.511, 1.999, -13.064], [-1.978, -1.174, -12.882], [-6.14, 1.333, -12.76], [-4.694, -1.928, -12.706], [-1.944, 3.775, -12.509], [-0.706, -0.067, -12.197], [-3.611, -0.119, -12.184], [-3.872, 3.169, -12.205], [-6.262, -1.326, -12.016], [-2.368, 5.568, -12.023], [-4.894, -3.969, -11.876], [-5.345, 2.51, -11.294], [-6.97, 0.196, -10.874], [-6.343, -5.112, -10.487], [-3.224, 0.005, -10.291], [-4.456, 4.794, -10.003], [-6.47, 1.847, -9.9], [-1.71, 4.294, -9.832], [-2.992, 1.897, -9.87], [-4.651, -1.313, -9.842], [-6.593, -3.332, -9.796], [-1.622, -0.988, -9.776], [-6.294, 1.81, -7.979], [-1.574, 4.539, -7.901], [-4.733, -0.952, -7.913], [-4.685, 4.537, -7.929], [-3.165, 1.829, -7.891], [-1.56, -0.892, -7.849], [-6.285, -3.616, -7.846], [-3.165, 0.004, -7.341], [-6.273, -0.007, -7.336], [-4.721, 2.739, -7.346], [-6.286, -5.431, -7.312], [-3.152, 5.456, -7.283], [-4.702, -2.753, -7.295], [-1.58, 2.704, -7.26], [-4.708, -2.728, -5.421], [-6.289, 0.005, -5.457], [-3.154, 0.003, -5.452], [-4.731, 2.725, -5.457], [0.008, -0.001, -5.435], [-1.58, 2.727, -5.403], [-3.145, 5.448, -5.419], [-6.286, -3.633, -4.748], [-1.568, 4.548, -4.747], [-4.717, -0.907, -4.757], [-6.29, 1.816, -4.752], [-1.577, -0.898, -4.758], [-3.161, 1.814, -4.754], [-4.716, 4.533, -4.746], [-6.291, -3.632, -2.798], [-1.573, 4.54, -2.798], [-4.718, -0.908, -2.798], [-6.291, 1.816, -2.798], [-1.573, -0.908, -2.798], [-3.145, 1.816, -2.798], [-4.718, 4.54, -2.798], [-4.718, -2.724, -2.226], [-6.291, 0.0, -2.226], [-3.145, 0.0, -2.226], [-4.718, 2.724, -2.226], [0.0, 0.0, -2.226], [-1.573, 2.724, -2.226], [-3.145, 5.448, -2.226], [-4.718, -2.724, -0.334], [-6.291, 0.0, -0.334], [-3.145, 0.0, -0.334], [-4.718, 2.724, -0.334], [0.0, 0.0, -0.334], [-1.573, 2.724, -0.334], [-3.145, 5.448, -0.334], [-6.291, -3.632, 0.334], [-1.573, 4.54, 0.334], [-4.718, -0.908, 0.334], [-6.291, 1.816, 0.334], [-1.573, -0.908, 0.334], [-3.145, 1.816, 0.334], [-4.718, 4.54, 0.334], [-6.291, -3.632, 2.3], [-1.573, 4.54, 2.3], [-4.718, -0.908, 2.3], [-6.291, 1.816, 2.3], [-1.573, -0.908, 2.3], [-3.145, 1.816, 2.3], [-4.718, 4.54, 2.3], [-4.718, -2.724, 2.872], [-6.291, 0.0, 2.872], [-3.145, 0.0, 2.872], [-4.718, 2.724, 2.872], [0.0, 0.0, 2.872], [-1.573, 2.724, 2.872], [-3.145, 5.448, 2.872], [-4.726, -2.729, 4.768], [-6.29, 0.005, 4.778], [-3.127, 0.007, 4.78], [-4.714, 2.716, 4.77], [-0.025, 0.011, 4.781], [-1.576, 2.713, 4.796], [-3.139, 5.452, 4.783], [-6.287, -3.631, 5.453], [-1.569, 4.53, 5.392], [-4.697, -0.907, 5.372], [-6.311, 1.841, 5.381], [-1.574, -0.913, 5.46], [-3.154, 1.812, 5.452], [-4.72, 4.537, 5.39], [-6.236, 0.046, 7.765], [-4.725, 4.535, 7.341], [-4.684, -0.888, 7.333], [-6.343, 1.854, 7.347], [-3.179, 1.822, 7.462], [-1.534, 4.515, 7.415], [-4.662, -2.67, 7.942], [-3.153, 5.346, 7.942], [-4.796, 2.759, 7.941], [-6.268, -3.628, 7.458], [-1.591, -0.953, 7.488], [-3.168, -0.011, 8.034], [-1.603, 8.175, 8.053], [-1.581, 2.694, 7.996], [-4.473, -2.488, 9.817], [-5.217, 2.828, 9.798], [-1.0, 4.779, 10.105], [-0.311, 0.127, 9.941], [-3.218, -0.074, 9.938], [-3.04, 4.999, 9.815], [-6.026, -3.337, 10.523], [-1.445, 2.791, 9.877], [-1.642, -1.388, 10.484], [-4.561, 1.294, 10.635], [-4.93, 4.328, 10.757], [-1.98, 1.078, 10.897], [-6.154, 0.186, 11.478], [-4.199, -1.228, 11.414], [-6.995, 2.35, 11.474], [-2.591, 3.511, 11.482], [-1.624, 5.763, 12.859], [-6.383, -1.555, 12.851], [-4.82, -3.395, 12.955], [-1.616, -0.632, 12.996], [-3.993, 5.378, 12.966], [-0.822, 1.648, 13.022], [-4.733, 3.04, 13.022], [-3.18, 1.252, 13.038], [-5.441, 0.774, 13.122], [-3.983, -1.071, 14.454], [-7.084, 2.551, 14.491], [-2.376, 3.537, 14.452], [-6.573, -0.148, 14.933], [-1.858, 0.757, 15.0], [-5.012, 4.405, 14.96], [-6.062, -2.872, 15.43], [-2.901, 6.214, 15.442], [-4.455, 1.686, 15.496], [-2.925, -0.166, 16.919], [-6.073, 3.464, 16.947], [-1.344, 4.398, 16.935], [-5.251, -0.607, 16.925], [-0.509, 0.3, 16.953], [-3.653, 3.949, 16.951], [-3.696, -2.393, 16.911], [-6.841, 1.244, 16.963], [-2.112, 2.17, 16.947], [-6.053, -2.869, 18.422], [-2.882, 6.228, 18.461], [-4.486, 1.672, 18.437], [-6.592, -0.13, 18.979], [-1.842, 0.78, 18.93], [-4.968, 4.378, 18.916], [-3.958, -1.068, 19.268], [-7.087, 2.583, 19.458], [-2.367, 3.493, 19.398]]}, "structure_relaxed_in_r2scan": {"lattice_angstrom": [[-1.573, 8.172, 0.0], [-6.291, -5.448, 0.0], [-0.809, 1.36, 35.198]], "species": ["Cr", "Cr", "Cr", "Cr", "Cr", "Cr", "Cr", "Cr", "Cr", "Ti", "Ti", "N", "Ti", "N", "N", "Cr", "Ti", "Cr", "Cr", "Ti", "Ti", "N", "N", "N", "N", "Ga", "Ga", "Ti", "Ga", "Ga", "Ga", "Ga", "N", "N", "N", "N", "N", "N", "N", "Al", "Al", "Al", "Al", "Al", "Al", "Al", "N", "N", "N", "N", "N", "N", "N", "Ga", "Ga", "Ga", "Ga", "Ga", "Ga", "Ga", "N", "N", "N", "N", "N", "N", "N", "Al", "Al", "Al", "Al", "Al", "Al", "Al", "N", "N", "N", "N", "N", "N", "N", "Ga", "Ga", "Ga", "Ga", "Ga", "Ga", "Ga", "N", "N", "N", "N", "N", "N", "N", "Al", "Al", "Al", "Al", "Al", "Al", "Al", "N", "N", "N", "N", "N", "N", "N", "Ga", "Ga", "Ga", "Ga", "Ga", "Ga", "Ga", "Al", "N", "N", "N", "N", "N", "Al", "Al", "Al", "N", "N", "Al", "Al", "Al", "N", "N", "Ti", "N", "N", "N", "Ti", "N", "Ti", "Ti", "Cr", "Cr", "N", "Ti", "Ti", "Ti", "Cr", "Cr", "Cr", "Cr", "Cr", "Cr", "Cr", "Cr", "Cr", "Ti", "Ti", "Ti", "Cr", "Cr", "Cr", "Ti", "Ti", "Ti", "Cr", "Cr", "Cr", "Cr", "Cr", "Cr", "Cr", "Cr", "Cr", "Ti", "Ti", "Ti", "Cr", "Cr", "Cr", "Ti", "Ti", "Ti"], "cartesian_positions_angstrom": [[-2.333, -0.065, -14.424], [-5.404, 3.446, -14.41], [-2.308, 6.389, -14.346], [-3.879, 1.615, -14.29], [-6.1, -5.002, -14.302], [-2.998, 3.945, -14.274], [-4.803, -0.57, -14.298], [-5.511, -2.81, -14.277], [-7.157, -0.926, -14.213], [-3.079, -2.656, -13.265], [-1.5, 2.034, -12.945], [-2.0, -1.14, -12.812], [-6.116, 1.398, -12.693], [-4.696, -1.893, -12.653], [-1.915, 3.789, -12.291], [-0.695, -0.042, -12.182], [-3.634, -0.094, -12.101], [-3.863, 3.23, -12.082], [-6.247, -1.261, -11.942], [-2.339, 5.634, -11.974], [-4.903, -3.946, -11.822], [-5.39, 2.598, -11.22], [-6.954, 0.242, -10.818], [-6.373, -5.105, -10.419], [-3.197, 0.046, -10.24], [-4.435, 4.841, -9.989], [-6.486, 1.861, -9.852], [-1.729, 4.233, -9.923], [-2.982, 1.929, -9.839], [-4.665, -1.322, -9.853], [-6.62, -3.335, -9.734], [-1.601, -0.951, -9.766], [-6.294, 1.812, -7.938], [-1.58, 4.533, -7.923], [-4.735, -0.95, -7.902], [-4.685, 4.544, -7.911], [-3.166, 1.826, -7.846], [-1.555, -0.894, -7.827], [-6.275, -3.62, -7.791], [-3.169, 0.003, -7.347], [-6.291, -0.023, -7.354], [-4.715, 2.744, -7.341], [-6.285, -5.429, -7.293], [-3.138, 5.446, -7.305], [-4.693, -2.749, -7.297], [-1.579, 2.721, -7.277], [-4.704, -2.726, -5.403], [-6.289, 0.001, -5.448], [-3.153, -0.001, -5.435], [-4.732, 2.726, -5.434], [0.007, -0.005, -5.406], [-1.578, 2.728, -5.392], [-3.14, 5.446, -5.413], [-6.285, -3.63, -4.76], [-1.567, 4.546, -4.757], [-4.718, -0.907, -4.766], [-6.288, 1.81, -4.76], [-1.579, -0.905, -4.767], [-3.157, 1.814, -4.768], [-4.711, 4.535, -4.756], [-6.291, -3.632, -2.798], [-1.573, 4.54, -2.798], [-4.718, -0.908, -2.798], [-6.291, 1.816, -2.798], [-1.573, -0.908, -2.798], [-3.145, 1.816, -2.798], [-4.718, 4.54, -2.798], [-4.718, -2.724, -2.226], [-6.291, 0.0, -2.226], [-3.145, 0.0, -2.226], [-4.718, 2.724, -2.226], [0.0, 0.0, -2.226], [-1.573, 2.724, -2.226], [-3.145, 5.448, -2.226], [-4.718, -2.724, -0.334], [-6.291, 0.0, -0.334], [-3.145, 0.0, -0.334], [-4.718, 2.724, -0.334], [0.0, 0.0, -0.334], [-1.573, 2.724, -0.334], [-3.145, 5.448, -0.334], [-6.291, -3.632, 0.334], [-1.573, 4.54, 0.334], [-4.718, -0.908, 0.334], [-6.291, 1.816, 0.334], [-1.573, -0.908, 0.334], [-3.145, 1.816, 0.334], [-4.718, 4.54, 0.334], [-6.291, -3.632, 2.3], [-1.573, 4.54, 2.3], [-4.718, -0.908, 2.3], [-6.291, 1.816, 2.3], [-1.573, -0.908, 2.3], [-3.145, 1.816, 2.3], [-4.718, 4.54, 2.3], [-4.718, -2.724, 2.872], [-6.291, 0.0, 2.872], [-3.145, 0.0, 2.872], [-4.718, 2.724, 2.872], [0.0, 0.0, 2.872], [-1.573, 2.724, 2.872], [-3.145, 5.448, 2.872], [-4.727, -2.728, 4.758], [-6.29, 0.002, 4.761], [-3.126, 0.005, 4.772], [-4.715, 2.715, 4.761], [-0.025, 0.007, 4.769], [-1.576, 2.712, 4.785], [-3.135, 5.451, 4.773], [-6.288, -3.636, 5.459], [-1.563, 4.529, 5.414], [-4.701, -0.905, 5.388], [-6.313, 1.832, 5.393], [-1.575, -0.916, 5.474], [-3.155, 1.812, 5.462], [-4.72, 4.537, 5.395], [-6.23, 0.05, 7.836], [-4.728, 4.537, 7.326], [-4.69, -0.884, 7.326], [-6.344, 1.845, 7.333], [-3.183, 1.822, 7.459], [-1.533, 4.515, 7.4], [-4.667, -2.67, 7.946], [-3.152, 5.34, 7.949], [-4.808, 2.76, 7.944], [-6.27, -3.631, 7.44], [-1.59, -0.953, 7.479], [-3.17, -0.014, 8.041], [-1.595, 8.171, 8.06], [-1.577, 2.698, 7.998], [-4.478, -2.48, 9.798], [-5.26, 2.848, 9.775], [-0.991, 4.781, 10.168], [-0.315, 0.134, 9.942], [-3.204, -0.041, 9.957], [-3.076, 4.966, 9.813], [-5.995, -3.283, 10.565], [-1.455, 2.751, 9.885], [-1.625, -1.446, 10.534], [-4.565, 1.379, 10.686], [-4.917, 4.33, 10.772], [-1.926, 1.033, 10.828], [-6.15, 0.213, 11.523], [-4.186, -1.206, 11.386], [-7.024, 2.366, 11.471], [-2.576, 3.514, 11.466], [-1.62, 5.764, 12.848], [-6.366, -1.537, 12.837], [-4.798, -3.362, 12.942], [-1.605, -0.61, 12.964], [-3.985, 5.38, 12.948], [-0.807, 1.669, 12.991], [-4.705, 3.061, 12.967], [-3.13, 1.254, 12.998], [-5.417, 0.807, 13.121], [-3.963, -1.039, 14.426], [-7.071, 2.575, 14.452], [-2.363, 3.552, 14.423], [-6.559, -0.118, 14.915], [-1.841, 0.782, 14.968], [-5.001, 4.431, 14.939], [-6.046, -2.838, 15.405], [-2.89, 6.24, 15.409], [-4.439, 1.712, 15.453], [-2.898, -0.138, 16.889], [-6.051, 3.494, 16.899], [-1.327, 4.422, 16.905], [-5.229, -0.588, 16.899], [-0.488, 0.327, 16.92], [-3.638, 3.974, 16.917], [-3.675, -2.353, 16.892], [-6.828, 1.273, 16.927], [-2.093, 2.2, 16.917], [-6.031, -2.834, 18.393], [-2.857, 6.246, 18.435], [-4.464, 1.708, 18.39], [-6.557, -0.097, 18.95], [-1.825, 0.817, 18.894], [-4.944, 4.425, 18.888], [-3.937, -1.029, 19.259], [-7.056, 2.619, 19.411], [-2.352, 3.533, 19.37]]}}], "notes_on_the_results": {"notes": ["in cell 1 the two interfaces together hold much more N than the semiconductor's formula gives, as the search could add and remove atoms; a real contact with less N to draw on could have another barrier", "in its cell the two crystals have mixed, so the interface isn't abrupt: the barrier there is that of the mixed layer found, and not of the contact's own crystal and face, and the interface energy includes the heat of that reaction, as far as this thin cell and short search let it go", "the search could add or remove atoms at the chemical potentials given, as if from a reservoir, and the interface energy includes what that gained; had the two crystals been their only source, with pure elements left over or the alloy's proportions shifted, the same cells would give 0.30 J/m², or less if those elements reacted in turn"]}, "run_times": ["structure search with the learned potential PET-MAD (182 atoms): 1,462 s on 16 vCPUs (AMD EPYC).", "r²SCAN relaxation in our DFT code (182 atoms): 261 s on 16 vCPUs (AMD EPYC).", "r²SCAN single point in our DFT code (182 atoms): 2,174 s on 16 vCPUs (AMD EPYC)."]}